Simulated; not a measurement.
{"formula": "Na3Ca2PuO6", "space_group": "C2/m", "property": "electric field gradients and quadrupole couplings", "method": {"name": "r²SCAN+U (U = 1 eV on Pu)", "program": "dft", "known_error": "In our tests on 74 crystals, none a known magnet or with a U, 83 quadrupole couplings lay typically 10% from the measured ones, but small ones can be far off, and in four salts with nearly degenerate d orbitals Fe's Mössbauer splittings were mostly 1.6 to 3 times too large."}, "notes": ["The gradients are for atoms at rest. Vzz is the tensor's principal value of largest size. A coupling is the size of eQVzz/h, for the isotope's tabulated quadrupole moment Q (Stone, IAEA, INDC(NDS)-0833, 2021). A site's number counts its element's sites in the structure's order.", "Spin–orbit coupling is left out, which can move the gradients at and beside Pu. In our tests it moved some heavy elements' by next to nothing, and Bi's in Bi₂Se₃ by over half.", "The gradients are those of the magnetic state, whose order, uneven filling of the orbitals or slight distortion can give a site a gradient or an asymmetry that the structure's symmetry forbids. Where it makes a site's atoms differ, the largest is given. An NQR line leaves out the hyperfine field of that order, which would split it.", "The remaining notes are on the crystal's structure and ground state.", "r²SCAN+U can choose the wrong magnetic order, or give one to a crystal that really has none."], "caution": "The crystal's structure or ground state is in some doubt; see the notes after the results.", "structure": {"cell": {"a": 5.887, "b": 10.195, "c": 5.816, "beta": 109.89}, "sites": [["Na", "2a", 0, 0, 0], ["Na", "4g", 0, 0.3319, 0], ["Ca", "4h", 0, 0.1669, 0.5], ["Pu", "2d", 0, 0.5, 0.5], ["O", "4i", 0.2649, 0, 0.7122], ["O", "8j", 0.2267, 0.3459, 0.7182]], "relaxed_in": "r²SCAN+U (U = 1 eV on Pu)", "starting_structure": "a calculated one from the Alexandria database"}, "values": {"sites": {"Na1": {"Vzz_1e21_V_per_m2": 1.2, "asymmetry": 0.62, "Vzz_axis": "towards a neighbouring O", "isotope": "23Na", "quadrupole_coupling_size_MHz": 3.02, "highest_NQR_line_MHz": 1.6}, "Na2": {"Vzz_1e21_V_per_m2": -0.62, "asymmetry": 0.26, "Vzz_axis": "towards a neighbouring O", "isotope": "23Na", "quadrupole_coupling_size_MHz": 1.56, "highest_NQR_line_MHz": 0.788}, "Ca": {"Vzz_1e21_V_per_m2": 2.4, "asymmetry": 0.1, "isotope": "43Ca", "quadrupole_coupling_size_MHz": 2.36, "highest_NQR_line_MHz": 0.506}, "Pu": {"Vzz_1e21_V_per_m2": null}, "O1": {"Vzz_1e21_V_per_m2": 2.8, "asymmetry": 0.2, "isotope": "17O", "quadrupole_coupling_size_MHz": 1.74, "highest_NQR_line_MHz": 0.517}, "O2": {"Vzz_1e21_V_per_m2": 2.66, "asymmetry": 0.13, "isotope": "17O", "quadrupole_coupling_size_MHz": 1.65, "highest_NQR_line_MHz": 0.493}}}, "ground_state": {"method": "r²SCAN+U", "program": "dft", "energy_above_hull_meV_per_atom": 0, "magnetic_order": "ferromagnetic", "kind_of_order_is_decided_in_this_method": false}, "notes_on_the_results": {"notes": ["In 10²¹ V/m², Vzz comes out as +23.1 (asymmetry 0.12) at Pu. That isn't given as a value, since the f shell may be partly filled, and this calculation can't be relied on for which of its orbitals are filled.", "The remaining notes are on the crystal's structure and ground state.", "The ground state's moments on plutonium are the spins alone, without the orbital moments that spin–orbit coupling brings. The real moments on plutonium, and their order, may be quite different, or they may vanish.", "The magnetic order is undecided, since the lowest states are too close to rank with confidence.", "The electrons with a U may settle in several states, and this is the lowest that a search found in this cell."]}, "run_times": {"this_property": ["r²SCAN+U single point with electric field gradients (12 atoms, 288 k-points, spin-polarised): 19 s on 16 vCPUs (AMD EPYC)."]}}